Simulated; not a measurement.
{"formula": "Na3Ce3PaS8", "space_group": "R-3m", "property": "orbital make-up of the electronic states", "method": {"name": "r²SCAN+rVV10, with Löwdin's projections of the states", "program": "our DFT code", "known_error": "In our tests on 61 crystals, our DFT code and VASP agreed within 0.05 eV on a centre and 1 point on a share nine times in ten, but another choice of orbitals often changes a share by 10 to 60% of itself, and typically moves a centre by 0.1 eV, or by 0.3 for an early metal's d and 0.7 for a metal's p."}, "notes": ["Our DFT code projects the states on free atoms' orbitals, made orthogonal by Löwdin's method, and our own script averages over energy, so counts and shares are approximate.", "A shell's centre is the mean energy of the middle 80% of its filled states, over all its element's atoms, and its marks are the means around their 10% and 90% points. Its count includes its share of the bonds, so a formally empty shell has one too.", "In reality the 5f states of Pa are much changed by spin–orbit coupling and by correlation, which are left out, so their figures are only a rough guide.", "The shares of the highest filled and the lowest empty state are means over any states that are degenerate with them. Those within 0.3 eV can differ, since a flatter band nearby can outweigh that state.", "The rest of the states lies in shells that aren't named, such as most elements' outer s, or in no orbital, as between the atoms. Most metals' empty p shells aren't projected on, so their neighbours' counts and shares take in part of that weight.", "The d shells of Ce and Pa are wide enough to take in part of the neighbours' states, so their weight in the filled states can be too high.", "These states are calculated without spin–orbit coupling, which would split Ce 4f.", "The remaining notes are on the crystal's structure and ground state.", "Few compounds of Pa have been made, so a missing competing phase is likelier than usual.", "r²SCAN leaves the 4f electron of trivalent Ce at the Fermi level, which can make an insulator a metal. A partly filled 4f shell has several states in r²SCAN, and a calculation can end in one that is up to 0.1 eV per atom above the lowest.", "A partly filled 5f shell has several states in r²SCAN, and a calculation can end in one that is up to 0.1 eV per atom above the lowest, with another gap and another ranking of the magnetic orders.", "r²SCAN puts the filled 5f levels of protactinium too high and the empty ones too low, so the real gap may be much wider than r²SCAN's.", "With spin–orbit coupling a gap in r²SCAN+rVV10 is usually too narrow, so it needn't be nearer the real one than the gap without.", "r²SCAN+rVV10 can choose the wrong magnetic order, or give one to a crystal that really has none."], "caution": "The crystal's structure or ground state is in some doubt; see the notes after the results.", "values": {"filled_shells": {"Ce 5d": {"electrons_per_atom": 1.7, "centre_eV": null, "lower_mark_eV": null, "upper_mark_eV": -3.1}, "Ce 4f": {"electrons_per_atom": 1.2, "centre_eV": -0.65, "lower_mark_eV": -2.9, "upper_mark_eV": -0.3}, "Pa 6d": {"electrons_per_atom": 2.4, "centre_eV": null, "lower_mark_eV": null, "upper_mark_eV": -3.4}, "Pa 5f": {"electrons_per_atom": 1.8, "centre_eV": -1.4, "lower_mark_eV": -3.5, "upper_mark_eV": 0.0}, "S 3p": {"electrons_per_atom": 4.7, "centre_eV": -3.51, "lower_mark_eV": -4.5, "upper_mark_eV": -2.7}}, "shares_within_0.3_eV_of_the_valence_band_top_percent": {"Pa 5f": 87, "Ce 4f": 8, "Ce 5d": 3, "S 3p": 1, "the rest": 1}, "shares_within_0.3_eV_of_the_conduction_band_bottom_percent": {"Ce 4f": 76, "Pa 5f": 9, "Ce 5d": 9, "Pa 6d": 3, "S 3p": 2, "the rest": 2}, "shares_of_the_highest_filled_state_percent": {"Pa 5f": 92, "Ce 4f": 8}, "shares_of_the_lowest_empty_state_percent": {"Ce 5d": 57, "Pa 6d": 24, "S 3p": 11, "the rest": 8}, "other_spins_edge_below_the_valence_band_top_eV": 2.36, "other_spins_edge_above_the_conduction_band_bottom_eV": 0.23, "top_and_bottom_have_opposite_spins": false}, "structure": {"cell": {"a": 8.306, "c": 19.519}, "sites": [["Na", "9d", 0.5, 0, 0.5], ["Ce", "9e", 0.5, 0, 0], ["Pa", "3a", 0, 0, 0], ["S", "6c", 0, 0, 0.2544], ["S", "18h", 0.1596, 0.8404, 0.0763]], "relaxed_in": "r²SCAN+rVV10", "starting_structure": "a calculated one from the Alexandria database"}, "ground_state": {"method": "r²SCAN+rVV10", "program": "our DFT code", "energy_above_hull_meV_per_atom": 41, "magnetic_order": "ferromagnetic", "kind_of_order_is_decided_in_this_method": false}, "notes_on_the_results": {"notes": ["Part of Ce 5d lies far down, among the s bands, which pull its lower mark down to −12.9 eV, and can pull its centre too, which comes out at −4.78 eV, so neither is given as a value.", "Part of Pa 6d lies far down, among the s bands, which pull its lower mark down to −13.3 eV, and can pull its centre too, which comes out at −5.54 eV, so neither is given as a value.", "Energies are from the valence-band top, and states are counted down to −12 eV, or −17 for Ce 5d, Pa 6d and S 3p. A shell may have gaps between its marks, so its centre is a mean and needn't be a level. Weight in a distant band can pull a mark far out, and the centre too.", "The remaining notes are on the crystal's structure and ground state.", "The ground state's moments on protactinium are the spins alone, without the orbital moments that spin–orbit coupling brings. The real moments on protactinium, and their order, may be quite different, or they may vanish.", "The magnetic order is undecided, since the runs disagree on how the lowest states rank.", "The magnetic order is in doubt, since the runs that ranked the orders may have filled the orbitals differently."]}, "run_times": {"this_property": ["Our DFT code, r²SCAN+rVV10 single point with density of states (15 atoms, 5×5×5 k-mesh, 9×9×9 k-mesh for the density of states, spin-polarised): 9.1 min on 16 vCPUs (AMD EPYC)."]}}